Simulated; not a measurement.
{"formula": "TiAtCl2", "space_group": "Amm2", "property": "relaxed structure and formation energy", "method": {"name": "r²SCAN+U+rVV10 (U = 1.4 eV on Ti)", "program": "our DFT code", "known_error": "On oxides and halides with a U in our tests, it missed measured formation enthalpies by 0.03 eV per atom and volumes by 2% on average."}, "notes": ["A learned potential took the relaxation's first steps, and DFT finished it. No distortion of lower symmetry was looked for, except any that an order of spins or orbitals brings, so the crystal may be unstable against one.", "The values with spin–orbit coupling rest on a further run, with no atom moved and the spins started along c. All the others leave it out. In our tests on six compounds, our DFT code and VASP differed by 0.01 eV per atom on average in the coupling's effect on the formation energy.", "The hull is built from a list of measured and predicted phases of these elements, in the same method. Most of those were relaxed by a learned potential and then loosely by DFT, which in a few left the potential's cell as it was.", "The energies of the metals with a U, and of O₂, F₂ and Cl₂, each have a shift that is fitted to measured formation enthalpies.", "A label such as Cl1 counts that element's sites, in the structure's order.", "Our list of phases has no other structure of this formula, so none was compared.", "Nearly all the compounds of At from which the hull is built are copies of like elements' compounds, so a missing competing phase is likelier than usual.", "Spin–orbit coupling, left out unless a result names it, is strong in At. In our r²SCAN tests it raised four astatides' formation energies by 0.2 eV per At atom, lowered KAtF₄'s by as much, and narrowed the astatides' gaps by up to 0.9 eV.", "Astatine has no stable isotope, so this crystal is radioactive.", "Its gap is called direct or indirect in the zone of the magnetic cell, which is twice as large as the crystal's primitive cell and folds its bands.", "In our tests on five chlorides and bromides, the gap in r²SCAN with a U was up to 1.5 eV too narrow.", "With spin–orbit coupling a gap in r²SCAN+U+rVV10 is usually too narrow, so it needn't be nearer the real one than the gap without.", "r²SCAN+U+rVV10 can choose the wrong magnetic order, or give one to a crystal that really has none.", "A U can give moments to a compound with one d electron that really has none, as it does the metal SrVO₃, and VO₂, whose ions really pair."], "caution": "Some of these results are doubtful; see the notes after them.", "structure": {"cell": {"a": 6.134, "b": 12.613, "c": 6.55}, "sites": [["Ti", "4c", 0.257, 0, 0], ["At", "4d", 0, 0.163, 0.1942], ["Cl", "2a", 0, 0, 0.7162], ["Cl", "2b", 0.5, 0, 0.2917], ["Cl", "4e", 0.5, 0.1309, 0.8422]], "relaxed_in": "r²SCAN+U+rVV10 (U = 1.4 eV on Ti)", "before_relaxation": {"source": "a guess, made by putting other elements into another crystal's structure, with its cell estimated from like compounds, by learned potentials and a fit to DFT's volumes", "space_group": "Amm2", "cell": {"a": 6.073, "b": 12.808, "c": 7.037}, "sites": [["Ti", "4c", 0.2758, 0, 0], ["At", "4d", 0, 0.1592, 0.1792], ["Cl", "2a", 0, 0, 0.7436], ["Cl", "2b", 0.5, 0, 0.2757], ["Cl", "4e", 0.5, 0.13, 0.8541]]}}, "values": {"formation_energy_eV_per_atom": -1.437, "energy_above_hull_meV_per_atom": 0, "band_gap_eV": 1.5, "gap_is_direct": false, "least_direct_gap_eV": 1.51, "density_g_per_cm3": 4.31, "volume_Å3_per_atom": 31.67, "magnetic_order": "antiferromagnetic", "kind_of_order_is_decided_in_this_method": true, "net_moment_μB_per_formula_unit": 0.0, "formation_energy_with_spin_orbit_eV_per_atom": -1.398, "band_gap_with_spin_orbit_eV": 1.27, "dimensions_of_bonding": 1, "is_polar": true, "nearest_neighbours_Å": {"Ti–Cl": 2.42, "Ti–At": 2.89}, "neighbours": {"Ti": "4 Cl (1 at 2.42, 1 at 2.44 and 2 at 2.45 Å), 2 At at 2.89 Å and 2 Ti at 2.98 and 3.15 Å [TiCl₄At₂ octahedron, angles 85 to 94°]", "At": "2 Ti at 2.89 Å (66° apart)", "Cl1": "2 Ti at 2.44 Å (81° apart)", "Cl2": "2 Ti at 2.42 Å (76° apart)", "Cl3": "2 Ti at 2.45 Å (75° apart)"}, "lowest_mixture_of_other_formulas": [{"formula": "TiCl2", "space_group": "P-3m1", "share_of_atoms": 0.75, "formation_energy_eV_per_atom": -1.881, "structure_is_from": "the Materials Project"}, {"formula": "At", "share_of_atoms": 0.25}], "energy_above_that_mixture_meV_per_atom": -26}, "notes_on_the_results": {"notes": ["Through its 4 Cl, Ti shares a face with 1 Ti, and a corner with 1 Ti (Ti–Cl–Ti 81°). That count leaves out At.", "The strongest bonds, judged by their lengths, form chains, and the shortest contact between those is At–At at 3.94 Å.", "The formation energy is relative to Ti's fitted energy, solid At₂ (a calculated form, as the solid has never been made) and Cl₂'s fitted energy.", "The relaxed crystal is itself among the listed phases, one built by analogy with a form of TiICl₂.", "Occupations of the d shells' natural orbitals, out of 1 for each spin, with U = 1.4 eV on Ti: Ti, majority 0.95, 0.30, 0.28, 0.11, 0.10 and minority 0.25, 0.24, 0.12, 0.09 × 2.", "The electrons with a U may settle in several states, and this is the lowest that a search found in this cell."]}, "run_times": {"relaxation_and_ground_state": ["The learned potential PET-MAD, first guess at the structure, which DFT may not use (8 atoms): 16 s on 4 vCPUs (AMD EPYC).", "Our DFT code, r²SCAN+U+rVV10 single point, 27 runs: from 23 s (8 atoms, 80 k-points, light settings) to 9.3 min (8 atoms, 36 k-points, spin-polarised) on 4 vCPUs (Intel Xeon), summing to 59 min.", "Our DFT code, r²SCAN+U+rVV10 single point, 15 runs (spin-polarised, light settings): from 20 s (16 atoms, 48 k-points) to 4.0 min (16 atoms, 32 k-points) on 16 vCPUs, summing to 16 min.", "Our DFT code, r²SCAN+U+rVV10 search for the lowest filling of the orbitals, 5 runs (spin-polarised, light settings): from 78 s (16 atoms, 8 k-points) to 15 min (8 atoms, 3×3×3 k-mesh) on 4 vCPUs (Intel Xeon), summing to 40 min.", "Our DFT code, r²SCAN+U+rVV10 relaxation, stopped by an error, 6 runs (spin-polarised): from 9.6 min (8 atoms, 96 k-points, 31 steps) to 59 min (8 atoms, 180 k-points, 30 steps) on 16 vCPUs (Intel Xeon), summing to 3.3 h.", "Our DFT code, r²SCAN+U+rVV10 relaxation, 14 runs: from 45 s (8 atoms, 96 k-points, spin-polarised, 2 steps) to 54 min (16 atoms, 80 k-points, spin-polarised, 30 steps) on 16 vCPUs, summing to 3.3 h.", "Our DFT code, r²SCAN+U+rVV10 relaxation, with its SCF unconverged, 2 runs (16 atoms, spin-polarised): 2.8 min (80 k-points) and 6.0 min (18 k-points) on 16 vCPUs (Intel Xeon).", "Our DFT code, r²SCAN+U+rVV10 single point with band energies, 3 runs (16 atoms, spin-polarised): from 48 s (18 k-points, bands at 12 k-points) to 2.4 min (72 k-points, bands at 58 k-points) on 16 vCPUs (Intel Xeon), summing to 5.2 min.", "Our DFT code, r²SCAN+U+rVV10+SOC single point with band energies, 2 runs (16 atoms, 18 k-points): 4.5 min (bands at 12 k-points) and 31 min (with a search for the band edges over many further k-points) on 16 vCPUs (Intel Xeon).", "Together these used 130 vCPU-hours."]}}